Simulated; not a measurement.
{"formula": "SrIr3Zn2", "space_group": "P6/mmm", "property": "magnetic ground state among collinear orders", "method": {"name": "r²SCAN", "program": "dft", "known_error": "On metals with no moment on V to Ni or in an f shell in our tests, it told rightly whether a magnet has a net moment or is an antiferromagnet in 4 of 7, gave moments to 7 of 18 that have no magnetic order, and made weak magnets' moments several times too large. Its competing phases and elements may have used any of our builds. Put on one zero, their energies agreed within 0.13 meV per atom in nine of ten, but about one magnetic run in fifty ended in another state."}, "notes": ["The moments are spins alone, and a site's is that within a sphere whose radius is about 0.4 of its atom's shortest bond.", "The values with spin–orbit coupling rest on a further run, with no atom moved and the spins started along c. All the others leave it out."], "caution": "Some of these results are doubtful; see the notes after them.", "values": {"magnetic_order": "ferromagnetic", "kind_of_order_is_decided_in_this_method": true, "net_moment_μB_per_formula_unit": 0.87, "magnetisation_T": 0.096, "site_moments_μB": {"Ir": 0.3}, "spin_polarisation_at_fermi_level_percent": -59, "with_spin_orbit": {"sizes_of_spin_moments_μB": {"Ir": 0.0}, "net_spin_moment_μB_per_formula_unit": 0.0}, "without_it_on_the_same_k_points": {"sizes_of_spin_moments_μB": {"Ir": 0.31}, "net_spin_moment_μB_per_formula_unit": 0.91}, "list_of_orders": [{"order": "parallel spins", "energy_meV_per_magnetic_atom": 0}, {"order": "no moments", "energy_meV_per_magnetic_atom": 3.4}, {"order": "spins opposed in all of the Ir–Ir pairs at 4.06 Å (0.2 μB on Ir)", "energy_meV_per_magnetic_atom": 4.0}]}, "structure": {"cell": {"a": 5.449, "c": 4.073}, "sites": [["Sr", "1a", 0, 0, 0], ["Ir", "3g", 0.5, 0, 0.5], ["Zn", "2c", "1/3", "2/3", 0]], "relaxed_in": "r²SCAN", "starting_structure": "a calculated one from the Alexandria database"}, "ground_state": {"method": "r²SCAN", "program": "dft", "energy_above_hull_meV_per_atom": 31}, "notes_on_the_results": {"notes": ["By their coarse meshes of k-points, the list's energies can be several meV off.", "The polarisation is averaged over about 0.1 eV, and is negative since it favours the minority spin.", "DFT often gives a metal weak moments that the real one lacks, so this one's may not be real.", "This is the lowest state found from seven collinear starts. The list's distances and energies, per Ir, are from rougher runs with fewer k-points, on the structure relaxed from parallel spins. With the two compared states relaxed and with the full k-points, the best other state lies 6.1 meV per Ir higher.", "Its states at the Fermi level have no value with spin–orbit coupling, since the ground state and the further runs with it and without it don't all have the same net moment, which may or may not be the coupling's doing.", "The moments vanish in a run with spin–orbit coupling, so the magnetic order that is given may exist only without it."]}}